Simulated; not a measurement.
{"formula": "SrCu2GeSe4", "space_group": "Ama2", "property": "Seebeck coefficient against doping and temperature", "of": {"carriers": "holes"}, "method": {"name": "Boltzmann equation at a constant relaxation time, on r²SCAN's bands with spin–orbit coupling", "program": "The DFT code and BoltzTraP2 26.3.1", "known_error": "In our tests on 18 doped crystals with gaps under 1 eV in r²SCAN, it missed 76 measured coefficients by 24 μV/K in the median, and nine in ten by under 100. Our checks add no k-points between the lines that a note describes, so a value can occasionally be off by several times what they show, above all where many bands cross near an edge, as in a supercell."}, "notes": ["Each mass is that of one parabolic band with as many holes and the same conductivity or Seebeck coefficient. Those are of the holes alone, and count the undoped crystal's own among them.", "The values without an axis are for grains of all orientations side by side.", "While one sign of carrier conducts, the coefficient depends on how the relaxation time changes with energy, and not on its length. The second set of values has scattering in proportion to the density of states, which in doped crystals missed measurements by more, nearly always falling short, and sometimes had the wrong sign.", "The highest power factor is sought among the dopings of 10¹⁷ to 10²¹ per cm³ that give the coefficient the carriers' own sign, and leave the Fermi level within 0.5 eV of the gap.", "Doping only moves the Fermi level in the static crystal's bands, which is crude at 10²¹ per cm³. Phonon drag and polarons are left out, and whether the crystal can be so doped or so heated isn't calculated.", "The remaining notes are on the crystal's structure and ground state.", "r²SCAN puts Cu's and Ag's filled d levels too high, so such a compound's gap is typically 0.6 to 1.1 eV too narrow, and can close."], "caution": "Some of these results are doubtful; see the notes after them.", "structure": {"cell": {"a": 10.763, "b": 10.816, "c": 6.57}, "sites": [["Sr", "4a", 0, 0, 0], ["Cu", "8c", 0.1301, 0.2189, 0.4054], ["Ge", "4b", 0.25, 0.3536, 0.903], ["Se", "4b", 0.25, 0.0522, 0.2451], ["Se", "4b", 0.25, 0.3934, 0.2587], ["Se", "8c", 0.0765, 0.2471, 0.7589]], "relaxed_in": "r²SCAN", "starting_structure": "a calculated one from the Materials Project"}, "values": {"net_doping_per_cm3": [1e+18, 1e+19, 1e+20, 1e+21], "seebeck_coefficient_microvolt_per_K": {"300 K": [561, 364, 176, 57], "600 K": [654, 457, 264, 104], "900 K": [217, 501, 318, 140]}, "seebeck_coefficient_with_scattering_by_density_of_states_microvolt_per_K": {"300 K": [516, 319, 133, 11], "600 K": [593, 397, 203, 39], "900 K": [-44, 422, 251, 71]}, "seebeck_coefficient_by_axis_microvolt_per_K": {"a": {"300 K": [557, 360, 173, 50], "600 K": [646, 449, 255, 90], "900 K": [340, 492, 304, 124]}, "b": {"300 K": [547, 350, 161, 56], "600 K": [641, 446, 254, 116], "900 K": [-17, 496, 328, 167]}, "c": {"300 K": [597, 399, 209, 80], "600 K": [699, 503, 308, 140], "900 K": [16, 533, 360, 173]}}, "conductivity_over_relaxation_time_1e18_per_ohm_m_s": {"300 K": [0.027, 0.27, 2.6, 20], "600 K": [0.023, 0.23, 2.3, 18], "900 K": [0.038, 0.19, 1.9, 15]}, "conductivity_over_relaxation_time_by_axis_1e18_per_ohm_m_s": {"a": {"300 K": [0.063, 0.63, 6.1, 44], "600 K": [0.053, 0.52, 5.1, 38], "900 K": [0.073, 0.41, 4.0, 31]}, "b": {"300 K": [0.0072, 0.071, 0.66, 4.0], "600 K": [0.0055, 0.055, 0.52, 3.9], "900 K": [0.012, 0.046, 0.43, 3.6]}, "c": {"300 K": [0.0094, 0.095, 1.0, 13], "600 K": [0.011, 0.11, 1.2, 13], "900 K": [0.03, 0.12, 1.2, 12]}}, "undoped_seebeck_coefficient_microvolt_per_K": {"600 K": -254, "900 K": -187}, "undoped_seebeck_coefficient_with_scattering_by_density_of_states_microvolt_per_K": {"600 K": -512, "900 K": -359}, "undoped_seebeck_coefficient_by_axis_microvolt_per_K": {"a": {"600 K": -15, "900 K": -36}, "b": {"600 K": -531, "900 K": -379}, "c": {"600 K": -571, "900 K": -365}}, "undoped_conductivity_over_relaxation_time_1e18_per_ohm_m_s": {"600 K": 0.0011, "900 K": 0.038}, "undoped_conductivity_over_relaxation_time_by_axis_1e18_per_ohm_m_s": {"a": {"600 K": 0.0019, "900 K": 0.062}, "b": {"600 K": 0.00044, "900 K": 0.015}, "c": {"600 K": 0.001, "900 K": 0.037}}, "undoped_carriers_of_each_sign_per_cm3": {"600 K": 1.7e+16, "900 K": 6.9e+17}, "fermi_level_below_the_valence_band_top_eV": {"300 K": [-0.11, -0.05, 0.03, 0.18], "600 K": [-0.27, -0.15, -0.02, 0.16], "900 K": [-0.44, -0.28, -0.1, 0.12]}, "conductivity_mass_in_electron_masses": {"300 K": [1.1, 1.1, 1.1, 1.4], "600 K": [1.2, 1.2, 1.2, 1.6], "900 K": [1.5, 1.5, 1.5, 1.8]}, "seebeck_mass_in_electron_masses": {"300 K": [1.7, 1.7, 1.7, 1.9], "600 K": [1.8, 1.8, 1.8, 1.9], "900 K": [1.8, 1.8, 1.8, 1.8]}, "highest_power_factor_over_relaxation_time_1e10_W_per_m_K2_s": {"300 K": 8.4, "600 K": 21, "900 K": 31}, "doping_at_that_power_factor_per_cm3": {"300 K": 2e+20, "600 K": 5e+20, "900 K": 7e+20}, "seebeck_coefficient_at_that_power_factor_microvolt_per_K": {"300 K": 144, "600 K": 147, "900 K": 167}, "gap_of_these_bands_eV": 0.92}, "ground_state": {"method": "r²SCAN", "program": "dft", "energy_above_hull_meV_per_atom": 12, "magnetic_order": "none"}, "notes_on_the_results": {"notes": ["The undoped crystal's own electrons and holes change the coefficient by 10 μV/K or more up to 10¹⁹ per cm³ at 900 K, and the second set's often at heavier doping and lower temperature too. Those values hang on the gap, and on giving electrons and holes the same relaxation time. r²SCAN usually makes a gap too narrow.", "The bands have a gap of 0.92 eV, against a gap of 0.92 eV without spin–orbit coupling.", "Within 0.3 eV of their top, the valence bands have maxima at the zone-boundary point k = (0, 1, 0) (one valley), at Γ (one valley, 0.16 eV lower) and at Γ (one valley, 0.27 eV lower). Here k is in the reciprocal axes of the conventional cell. Valleys with a barrier of under 15 meV between them count as one. Where two bands cross, the interpolation can make the crossing look like a valley.", "The sums count the calculated bands' states within 1.2 eV of the band edges, with BoltzTraP2's limit on the Fermi function's argument (fd._FD_XMAX) set to 60. For the second set, our script finds the mean squared velocity at each energy in bins of 0.005 meV, on up to eight randomly shifted k-meshes.", "BoltzTraP2 interpolated the bands from 638 k-points that symmetry leaves distinct, and misses further points near the edges by about 1 meV. The crystal's lattice planes lie up to 10.8 Å apart, so each k-point near a band edge was put on a line of 12 across the zone, at right angles to those planes. As a check, the sums were repeated with lines of half as many, and with a Fourier series that is smoother from one line to the next, each time with other random shifts. That changes the given tables of Seebeck coefficients and conductivities by 2% or less, with a coefficient's size taken as at least 86 μV/K and at most 500.", "The undoped values hang on the gap, and the coefficient above all on the assumption that electrons and holes have the same relaxation time. At 600 K they hold only for a perfect crystal, since a real one's defects can outnumber so few carriers. At 300 K so few carriers cross the gap that they aren't given."]}, "run_times": {"this_property": ["r²SCAN+SOC single point with band energies, 3 runs (16 atoms, 48 k-points): from 85 s (bands at 26 k-points) to 4.0 min (bands at 124 k-points) on 16 vCPUs, summing to 7.4 min.", "r²SCAN+SOC single point with band energies, 3 runs (16 atoms, 48 k-points, bands at 136 k-points): 2.5 to 6.6 min each on 16 vCPUs (Intel Xeon), summing to 15 min.", "BoltzTraP2, band interpolation and Boltzmann transport, 3 runs (16 atoms, 18 bands): from 11 s to 12 s (both of those: 638 irreducible k-points) on 4 vCPUs (AMD EPYC), summing to 34 s.", "BoltzTraP2, band interpolation and search for valleys (16 atoms, 18 bands, 236 irreducible k-points): 3 s on 4 vCPUs (AMD EPYC).", "Together these used 6.0 vCPU-hours."]}}